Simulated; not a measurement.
{"step": "ZrBr4* → ZrBr3* + Br*", "face": "D0₂₃-ZrAl₃(110)", "about": "Part of a network of reactions for the thermal atomic layer deposition of ZrAl3 on itself. The slab was cut from the crystal at rev-vdW-DF2's lattice (a = 4.007, c = 17.296 Å), and is 8.6 Å thick, with its lowest 57% of atoms held and Al outermost. In rev-vdW-DF2 it had the lowest surface energy of 26 endings of 5 low-index faces that aren't polar, each in its smallest cell, at chemical potentials midway between those of the film's equilibria with its two neighbouring solids. In rev-vdW-DF2's tests of this slab with Cl, CO and an adatom, a finer k-mesh than the energies' moved an energy of adsorption by up to 0.03 eV (1.9%), a wider cell (where the site was the same) by 0.01 eV (0.7%), and more held layers by 0.05 eV (3.6%), where the percentages are of those energies' mean size. The film is taken to be this form of the crystal, though it may grow in another, or be amorphous.", "method": "Plane-wave PAW DFT in our DFT code. rev-vdW-DF2 made the structures and vibrations, from starts that learned potentials proposed, and r²SCAN+rVV10, optB88-vdW and RPBE are single points on those structures. optB88-vdW is close kin to rev-vdW-DF2, so their agreement shows little, and RPBE has no dispersion, so it binds large fragments too weakly. A star marks what is adsorbed. Each fragment is alone in its cell on a clean face, where a film that grows is crowded and rough. Energies are electronic, with no zero-point energy unless they say so. The slab is Al66Zr18, with its lowest 48 atoms held, in a cell of 1.47 nm² by 25 Å, with a dipole correction. Its k-mesh is 2×2 shifted for structures and 3×3 shifted for energies, which are extrapolated from a Gaussian smearing of 0.2 eV. Each energy had a search for lower electronic states. rev-vdW-DF2's also tested for a magnet, and the other methods have spin only where it found one. Wavenumbers are with the slab held still, so by the reduced mass the stretch of a bond to one of its atoms is too low, by up to about half where that atom is much the lighter. Reactants and products are each at their lowest found, and apart, from runs that aren't among those timed here. For a metal complex that any cycle doses, a whole silane, H2, O2, O3 and N2O, that is only among the forms in which it lands from the gas. Free molecules and solids were relaxed in rev-vdW-DF2 too, in cells and meshes of their own, and each method has one cutoff for them and the slab. Atoms count as bonded within 1.22 times the sum of their covalent radii plus 0.1 Å, and hollows of different stacking aren't told apart.", "search": "The learned potential PET-MAD began 18 scans and 40 guesses with the bonds half made, and refined the lowest, which it also tried at 24 other places. Another learned potential climbed from 32 copies of the lowest tops. DFT tried 4 of the lowest paths, and a lower one may exist. Moves between sites and conformers are taken to be faster than the step. One calculator jumped between all these structures, which is the likely cause of any warning on its trajectory's energy.", "known_errors": ["Against 15 barriers of small molecules on Ru, Rh, Ir and NiAl, derived from measurements (three are those of functionals that match molecular beams, one of them RPBE), the mean absolute error was 0.41 eV (46% of the mean size) in rev-vdW-DF2, 0.50 (55%) in r²SCAN+rVV10, 0.35 (39%) in optB88-vdW and 0.16 (18%) in RPBE. On average rev-vdW-DF2 put the 7 from the gas 0.56 eV (77%) too low, the 5 splittings on the surface 0.29 eV (31%) too low and the 3 recombinations 0.28 eV (22%) too high. In rev-vdW-DF2, 29 differences between them of over 0.2 eV (0.87 on average) were 58% off, and 86% had the right sign. So rev-vdW-DF2 missed our pass mark (0.2 eV and 25%, with differences under 50% off and 85% right in sign). RPBE met it. Trends between faces are barely tested. No measured case had a halogen, a precursor or a large ligand, or was on Mo or a silicide.", "In all 26 whole reactions that were checked against tabulated enthalpies (of metal halides, carbonyls and RuO₄), all four methods put the way from the gaseous precursor to the film too far uphill, by a mean 1.6 to 1.9 eV a molecule (47% to 57% of the mean size). Their spread doesn't show this error, and how it's shared among the steps is unknown.", "A random 162 steps were searched again on PET-MAD alone, about three times as hard and from another seed. In rev-vdW-DF2 its top was over 0.1 eV lower (about 14% of a typical barrier) in 24, and that much higher in 11. Only 10 of the lower ones were converged saddles that lead to the products, and those were at most 0.5 eV lower.", "As a test of the program alone, VASP made r²SCAN+rVV10 single points on the same structures for 1099 steps of smaller fragments without spin. Its barriers differed from our DFT code's by a mean 0.004 eV (0.6% of their mean size), and by at most 0.03."], "outcome": "The top is a saddle that was converged on DFT's forces, with a negative curvature along its mode. DFT relaxations from its two sides gave the structures before and after it. Those could stop at 0.05 eV/Å, so either may be a shelf and no true minimum.", "top_above_the_reactants_eV": {"rev-vdW-DF2": 0.79, "r²SCAN+rVV10": 0.94, "optB88-vdW": 0.76, "RPBE": 0.62, "range": "0.32 eV, 41% of their mean size (0.18 eV without RPBE)"}, "top_above_the_free_molecule_eV": {"rev-vdW-DF2": -1.74, "r²SCAN+rVV10": -1.74, "optB88-vdW": -1.75, "RPBE": -0.53, "range": "1.22 eV, 85% of their mean size (0.01 eV without RPBE)", "signs": "agree"}, "reaction_energy_eV": {"rev-vdW-DF2": 0.32, "r²SCAN+rVV10": 0.4, "optB88-vdW": 0.33, "RPBE": 0.18, "range": "0.22 eV, 72% of their mean size (0.08 eV without RPBE)", "signs": "agree"}, "rates": {"about": "By transition-state theory, at kT/h over the highest in free energy of the top and the two sides, with no tunnelling, diffusion or count of equivalent paths. Where two fragments meet, a constant is per site, and is to be multiplied by both coverages. The adsorbate's atoms vibrate harmonically on a rigid slab, with imaginary modes and those under 50 cm⁻¹ raised to that, which understates the entropy of what is loosely bound.", "°C": [200, 300, 400], "forward": {"rev-vdW-DF2_zero_point_change_to_the_top_eV": -0.01, "rev-vdW-DF2_prefactor_over_the_top_at_300_°C_per_s": "8.7e+12", "log10_rate_constant_per_s": {"rev-vdW-DF2": [4.7, 6.1, 7.2], "r²SCAN+rVV10": [3.1, 4.8, 6.0], "optB88-vdW": [5.0, 6.4, 7.4], "RPBE": [6.4, 7.6, 8.4], "range": [3.3, 2.8, 2.4], "range_without_RPBE": [1.9, 1.6, 1.4]}}, "backward": {"rev-vdW-DF2_zero_point_change_to_the_top_eV": 0.0, "rev-vdW-DF2_prefactor_over_the_top_at_300_°C_per_s": "2.0e+12", "log10_rate_constant_per_s": {"rev-vdW-DF2": [7.4, 8.3, 8.9], "r²SCAN+rVV10": [6.6, 7.6, 8.3], "optB88-vdW": [7.8, 8.6, 9.2], "RPBE": [7.6, 8.4, 9.0], "range": [1.2, 1.0, 0.9], "range_without_RPBE": [1.2, 1.0, 0.9]}}, "from_the_gas": {"about": "Of an ideal gas that is trapped at every collision, and then either leaves or takes this step, on 15 sites a nm².", "collisions_per_site_and_s_at_10_Pa": [4000.0, 3600.0, 3300.0], "log10_chance_per_collision": {"rev-vdW-DF2": [0.0, 0.0, 0.0], "r²SCAN+rVV10": [0.0, 0.0, 0.0], "optB88-vdW": [0.0, 0.0, 0.0], "RPBE": [-0.2, -0.7, -1.1], "range": [0.2, 0.7, 1.1], "range_without_RPBE": [0.0, 0.0, 0.0]}}}, "in_rev-vdW-DF2": {"apart": {"ZrBr4*": "Zr to 4 Al and 1 Zr; Br to 1 Al (×4)", "ZrBr3*": "Zr to 4 Al and 1 Zr; Br to 1 Al (×3)", "Br*": "Br to 2 Al"}, "along_the_path": {"before": {"eV_against_the_top_on_the_structures_mesh": -0.8, "parting_Zr1–Br5_Å": 2.7, "bonded": "Zr to 4 Al and 1 Zr; Br to 1 Al (×4)"}, "top": {"eV_against_the_top_on_the_structures_mesh": 0.0, "parting_Zr1–Br5_Å": 5.63, "bonded": "Zr to 4 Al and 1 Zr; Br to 1 Al (×4)"}, "after": {"eV_against_the_top_on_the_structures_mesh": -0.02, "parting_Zr1–Br5_Å": 5.99, "bonded": "Zr to 4 Al and 1 Zr; Br to 1 Al (×3); Br to 2 Al"}}, "at_the_top": {"bonds_to_the_slab_Å": {"Zr1–Zr(s)": [2.98], "Zr1–Al(s)": [3.04, 3.09, 3.1, 3.11], "Br2–Al(s)": [2.6], "Br3–Al(s)": [2.85], "Br4–Al(s)": [2.58], "Br5–Al(s)": [2.43]}, "own_bonds_Å": {"Zr1–Br2": 2.68, "Zr1–Br3": 2.58, "Zr1–Br4": 2.67}, "bader_charge_e": -1.44, "bader_charges_e": {"Zr1": 1.34, "Br2": -0.69, "Br3": -0.63, "Br4": -0.7, "Br5": -0.77}, "work_function_eV": {"clean": 4.21, "with_it": 4.62}, "d_band_centre_of_the_bonded_atoms_when_clean_eV": 1.24, "largest_move_of_a_slab_atom_Å": 0.15, "wavenumbers_cm-1": "25i 23 28 36 41 59 71 76 94 100 125 153 184 194 242", "structure_Å": "Zr1 0.00 0.00 1.51; Br2 -2.52 0.09 2.41; Br3 0.53 2.36 2.39; Br4 0.26 -2.44 2.58; Br5 5.16 2.08 2.38; Zr(s) 0.06 -0.17 -1.46; Al(s) 2.58 -0.67 0.06; Al(s) 0.63 -2.65 0.03; Al(s) -2.59 0.36 -0.18; Al(s) -0.48 2.47 -0.28; Al(s) 4.54 1.38 0.14"}}, "run_times": ["a search for a fragment's poses with the learned potential PET-MAD (89 atoms): 825 s on 16 vCPUs (Intel Xeon).", "a search for a step's saddles with the learned potential PET-MAD (89 atoms): 857 s on 16 vCPUs (AMD EPYC).", "rev-vdW-DF2 search for a saddle and its ends in our DFT code, with the learned potential PET-MAD choosing the steps, 2 runs (89 atoms): 901 to 969 s each on 16 vCPUs (AMD EPYC).", "rev-vdW-DF2 relaxation of a slab in our DFT code (84 atoms): 34 s on 16 vCPUs (Intel Xeon).", "rev-vdW-DF2 single point on a slab in our DFT code, with a search for lower electronic states, 3 runs (84 to 89 atoms): 63 to 272 s each on 16 vCPUs (AMD EPYC, Intel Xeon).", "r²SCAN+rVV10 single point on a slab in our DFT code, with a search for lower electronic states, 2 runs (84 to 89 atoms): 99 to 112 s each on 16 vCPUs (AMD EPYC).", "optB88-vdW single point on a slab in our DFT code, with a search for lower electronic states, 2 runs (84 to 89 atoms): 35 to 56 s each on 16 vCPUs (AMD EPYC).", "RPBE single point on a slab in our DFT code, with a search for lower electronic states, 2 runs (84 to 89 atoms): 28 to 31 s each on 16 vCPUs (AMD EPYC).", "searches for saddles and their ends with a learned potential, and not DFT (89 atoms): 18 s on one shared H100.", "rev-vdW-DF2 force constants of an adsorbate by finite differences in our DFT code (89 atoms): 593 s on 16 vCPUs (Intel Xeon)."]}